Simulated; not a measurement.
{"what": "Decomposition of ScCp2Cl in the gas", "formula": "ScC10H10Cl", "abbreviations": {"Cp": "cyclopentadienyl, C5H5"}, "about": "The first step by which one uncharged molecule falls into two, in the gas, which competes with atomic layer deposition. Routes of several steps, chains of radicals, reactions between molecules and those on surfaces weren't searched, and any of them can be far faster. The molecule is a precursor, a co-reactant or a possible by-product of a cycle that deposits a conductor, and may never have been made. Formulas show which atoms are joined, and no multiple bonds.", "method": {"program": "The DFT code, in Gaussian basis sets, with all electrons and scalar relativity (X2C), but for the values that are marked as in plane waves.", "search": "The learned potential OrbMol-v2 searched each species' shapes, conformers and spins. It also ranked the breaking of every bond outside a ring, and the usual eliminations, in which an atom or group moves through a ring of up to six to another that then leaves. It sought the saddles of up to six with low products. DFT followed the loss of each ligand from a metal, and what the potential found likeliest of the rest. Retro-ene steps, those that break two bonds of a ring, and most within one alkyl group weren't searched.", "structures": "The lowest few forms of each low spin, and the saddles, were relaxed in PBE0-D3(BJ), which also gave the harmonic vibrations. That used x2c-TZVPPall on C and H, and the energies' basis on other atoms.", "energies": "Single points on those structures, each with a search for lower electronic states, in x2c-TZVPPall (quadruple zeta from K on) with added diffuse functions, and with no counterpoise correction. Open shells are unrestricted, and so is a singlet where that lowers it. Each species has the spin that is lowest in ωB97M-V, which is the main method, and a saddle has the molecule's. ωB97M(2) is a double hybrid, which can fail badly for a partly filled d shell.", "CCSD(T)": "On restricted Hartree–Fock orbitals, in x2c-TZVPPall, plus MP2's change on going to x2c-QZVPPall with added diffuse functions. Hf to Hg instead have cc-pwCVTZ-PP and cc-pwCVQZ-PP, with core potentials. The valence is correlated, with any shells just under it. It isn't extrapolated to a complete basis.", "plane_waves": "Four functionals that are used on metals' surfaces are shown for comparison, and enter no rate. They are PAW single points on the same structures and spins, with 10 Å or more between periodic images, and cutoffs centred on 510 or 570 eV. RPBE has no dispersion, and optB88-vdW is close kin to rev-vdW-DF2, so their agreement shows little.", "thermal_terms": "An ideal gas of rigid rotors with unscaled harmonic vibrations, in one conformer. The entropy of modes under about 100 cm⁻¹ is damped by Grimme's formula. All the methods share these terms, and the spin–orbit shift.", "charges_and_bond_orders": "Intrinsic charges come from the DFT code's own form of intrinsic atomic orbitals, and bond orders are Wiberg–Mayer indices in similar orbitals.", "rates": "A channel with a saddle has transition-state theory's rate, with no tunnelling. One without is a rough ceiling, as no path was calculated: the equilibrium constant, times the rate at which its products would rejoin at every collision of hard spheres 5 Å across. That ceiling and kT/h cap every channel. A barrier to rejoining, a change of spin or the need to line up can make the real rate lower by powers of ten. Each is then slowed to 100 Pa of N2 by Lindemann and Hinshelwood's formula, with strong collisions and harmonic states. They're forward rates alone, and an error of 10 kJ/mol changes one 8-fold at 300 °C. The shared entropies' error can be tenfold too, and isn't in the spread."}, "check_against_measurements": "On 30 measured transition metals' bond enthalpies (nearly all to F, Cl or methyl, and none of them to Zr or Hf), ωB97M-V is off by a mean of 18 kJ/mol (4.8%), and passes the marks that were set beforehand. On 19 measured enthalpies of splitting dimers (halides of Li, Na, K, Al, Ga, In, Sn and Fe, and Al2Me6), ωB97M-V is off by a mean of 5 kJ/mol (3.1%), and passes the marks that were set beforehand. Its cases on iron's chlorides hadn't all given a value. Those had too few cases like this molecule's fastest channel to check it. Against 5 measured rates of silanes' and aluminium alkyls' eliminations at high pressure, the rates were off by a mean factor of 18.1 in ωB97M-V, 19.8 in PBE0-D3(BJ) and 86.0 in r²SCAN-D4. As free-energy barriers, in ωB97M-V, 8 differences between them of over 0.2 eV (0.68 on average) were 29% off, and 100% had the right sign. So ωB97M-V missed our pass mark (tenfold, with differences under 50% off and 85% right in sign). No transition metal's rate was checked, nor the slowing at low pressure.", "searched": {"starts_of_the_molecule": 36, "channels_ranked_by_the_learned_potential": 8, "saddles_sought": 0, "saddles_that_it_found": 0}, "doubts": ["Some of these results are doubtful; see the notes after them."], "channels": [{"reaction": "ScCp2Cl → ScCpCl + Cp", "how": "a ligand leaves the metal", "products_less_the_molecule": {"enthalpy_at_298_K_kJ_per_mol": {"ωB97M-V": 403.1, "PBE0-D3(BJ)": 399.4, "r²SCAN-D4": 398.6, "ωB97M(2)": 427.8, "CCSD(T)": 427.0}, "agreement": "They agree on its sign, and span 29 kJ/mol, or 7% of ωB97M-V's.", "the_same_in_plane_waves": {"rev-vdW-DF2": 402.9, "r²SCAN+rVV10": 404.3, "optB88-vdW": 399.7, "RPBE": 338.0}, "PBE0-D3(BJ)_entropy_at_298_K_and_1_bar_J_per_mol_K": 214}, "ceiling_on_the_forward_rate_at_300_°C": {"log10_per_s_in_100_Pa_of_N2": {"ωB97M-V": -15.9, "PBE0-D3(BJ)": -15.5, "r²SCAN-D4": -15.5, "ωB97M(2)": -18.1, "CCSD(T)": -18.1}, "in_ωB97M-V": {"at_high_pressure": {"log10_per_s": -15.9, "Arrhenius_energy_kJ_per_mol": 399, "log10_of_the_prefactor_per_s": 20.5}, "log10_of_the_share_of_10_Pa_of_this_reactant_that_this_step_alone_would_split_at_equilibrium": -10.8}}}, {"reaction": "ScCp2Cl → ScCp2 + Cl", "how": "a ligand leaves the metal", "products_less_the_molecule": {"enthalpy_at_298_K_kJ_per_mol": {"ωB97M-V": 484.5, "PBE0-D3(BJ)": 480.9, "r²SCAN-D4": 491.9, "ωB97M(2)": 496.1, "CCSD(T)": 494.6}, "agreement": "They agree on its sign, and span 15 kJ/mol, or 3% of ωB97M-V's.", "the_same_in_plane_waves": {"rev-vdW-DF2": 483.9, "r²SCAN+rVV10": 492.8, "optB88-vdW": 482.9, "RPBE": 444.3}, "spin–orbit_shift_within_those_kJ_per_mol (only degenerate radicals' and atoms' first-order lowering)": -3.7, "PBE0-D3(BJ)_entropy_at_298_K_and_1_bar_J_per_mol_K": 151}, "ceiling_on_the_forward_rate_at_300_°C": {"log10_per_s_in_100_Pa_of_N2": {"ωB97M-V": -26.6, "PBE0-D3(BJ)": -26.2, "r²SCAN-D4": -27.2, "ωB97M(2)": -27.6, "CCSD(T)": -27.5}, "in_ωB97M-V": {"at_high_pressure": {"log10_per_s": -26.6, "Arrhenius_energy_kJ_per_mol": 481, "log10_of_the_prefactor_per_s": 17.3}, "log10_of_the_share_of_10_Pa_of_this_reactant_that_this_step_alone_would_split_at_equilibrium": -16.2}}}], "oligomers": {"Sc2Cp4Cl2 → 2 ScCp2Cl": {"enthalpy_at_298_K_kJ_per_mol": {"ωB97M-V": 165.5, "PBE0-D3(BJ)": 157.4, "r²SCAN-D4": 153.0, "ωB97M(2)": 170.6}, "agreement": "They agree on its sign, and span 18 kJ/mol, or 11% of ωB97M-V's.", "the_same_in_plane_waves": {"rev-vdW-DF2": 146.7, "r²SCAN+rVV10": 158.9, "optB88-vdW": 158.1, "RPBE": 59.8}, "PBE0-D3(BJ)_entropy_at_298_K_and_1_bar_J_per_mol_K": 231}, "log10_of_the_share_of_formula_units_that_are_single_in_10_Pa": {"100 °C": {"ωB97M-V": -3.8, "PBE0-D3(BJ)": -3.3, "r²SCAN-D4": -2.9, "ωB97M(2)": -4.2}, "200 °C": {"ωB97M-V": -1.4, "PBE0-D3(BJ)": -0.9, "r²SCAN-D4": -0.7, "ωB97M(2)": -1.6}, "300 °C": {"ωB97M-V": -0.1, "PBE0-D3(BJ)": 0.0, "r²SCAN-D4": 0.0, "ωB97M(2)": -0.1}, "400 °C": {"ωB97M-V": 0.0, "PBE0-D3(BJ)": 0.0, "r²SCAN-D4": 0.0, "ωB97M(2)": 0.0}}}, "these_channels_together": {"conditions": "10 Pa of the vapour in 100 Pa of N2. In ωB97M-V at 300 °C the fastest is ScCp2Cl → ScCpCl + Cp, which has only a ceiling. Each channel is weighted by the share of the formula units that are in its reactant.", "fastest_of_them_at_300_°C": "the same in every method", "log10_of_the_ceiling_on_the_forward_rate_per_s": {"100 °C": {"ωB97M-V": -39.3, "PBE0-D3(BJ)": -38.2, "r²SCAN-D4": -37.8, "ωB97M(2)": -43.1, "CCSD(T)": -42.6}, "200 °C": {"ωB97M-V": -24.9, "PBE0-D3(BJ)": -24.1, "r²SCAN-D4": -23.8, "ωB97M(2)": -27.9, "CCSD(T)": -27.6}, "300 °C": {"ωB97M-V": -15.9, "PBE0-D3(BJ)": -15.6, "r²SCAN-D4": -15.5, "ωB97M(2)": -18.3, "CCSD(T)": -18.1}, "400 °C": {"ωB97M-V": -10.5, "PBE0-D3(BJ)": -10.2, "r²SCAN-D4": -10.1, "ωB97M(2)": -12.4, "CCSD(T)": -12.3}}, "spread_across_methods_in_powers_of_ten": {"100 °C": 5.3, "200 °C": 4.2, "300 °C": 2.8, "400 °C": 2.3}, "°C_at_which_the_ceiling_on_the_forward_rate_reaches_0.01_per_s": {"ωB97M-V": 655, "PBE0-D3(BJ)": 650, "r²SCAN-D4": 645, "ωB97M(2)": 715, "CCSD(T)": 715}, "°C_at_which_ScCp2Cl → ScCpCl + Cp_alone_would_split_1%_of_10_Pa_of_its_reactant_at_equilibrium": {"ωB97M-V": "over 800", "PBE0-D3(BJ)": "over 800", "r²SCAN-D4": "over 800", "ωB97M(2)": "over 800", "CCSD(T)": "over 800"}}, "species": [{"species": "ScCp2Cl", "spin_in_ωB97M-V": "singlet", "in_PBE0-D3(BJ)": {"ligands": [{"ligand": "Cp", "count": 2, "distances_Å": {"Sc–C": [2.454, 2.454, 2.454, 2.454, 2.469]}, "summed_bond_order": 1.09, "intrinsic_charge_e": -0.38}, {"ligand": "Cl", "count": 1, "distances_Å": {"Sc–Cl": [2.364]}, "summed_bond_order": 0.77, "intrinsic_charge_e": -0.52}], "centre's_charge_e": {"intrinsic": 1.29, "Bader": 1.85}, "dipole_moment_D": 3.43, "highest_filled_level_eV": -6.55, "orbital_gap_eV": 4.78, "zero_point_energy_kJ_per_mol": 446.6, "entropy_at_298_K_J_per_mol_K": 444, "atoms_Å": "Sc 0.000 0.000 0.000; C 1.862 -1.437 0.699; H 2.472 -1.920 -0.052; C 2.095 -0.165 1.267; H 2.888 0.518 1.003; C 1.077 0.086 2.203; H 0.961 0.992 2.777; C 0.212 -1.031 2.217; H -0.666 -1.148 2.836; C 0.707 -1.977 1.298; H 0.268 -2.937 1.078; C -2.333 -0.156 -0.754; H -3.102 0.338 -0.178; C -1.874 -1.479 -0.568; H -2.234 -2.177 0.171; C -0.862 -1.724 -1.518; H -0.310 -2.644 -1.634; C -0.698 -0.552 -2.289; H 0.008 -0.415 -3.096; C -1.613 0.411 -1.824; H -1.708 1.422 -2.186; Cl 0.424 2.317 -0.207"}}, {"species": "Sc2Cp4Cl2", "spin_in_ωB97M-V": "singlet", "in_PBE0-D3(BJ)": {"ligands": [{"ligand": "Cp", "count": 4, "distances_Å": {"Sc–C": [2.459, 2.471, 2.475, 2.485, 2.49]}, "summed_bond_order": 1.1, "intrinsic_charge_e": -0.37}, {"ligand": "Cl, bridging", "count": 2, "distances_Å": {"Sc–Cl": [2.559, 2.56]}, "summed_bond_order": 0.88, "intrinsic_charge_e": -0.46}], "distances_from_the_first_centre_to_the_others_Å": [3.791], "first_centre's_charge_e": {"intrinsic": 1.21, "Bader": 1.85}, "atoms_Å": "Sc 0.000 0.000 0.000; C 0.493 -1.779 1.642; H 1.504 -1.880 2.003; C -0.511 -0.962 2.204; H -0.409 -0.336 3.077; C -1.684 -1.131 1.437; H -2.623 -0.629 1.605; C -1.396 -2.024 0.392; H -2.071 -2.335 -0.388; C -0.047 -2.421 0.515; H 0.477 -3.093 -0.148; C 1.237 2.075 -0.600; H 0.736 2.809 -1.208; C 2.013 0.999 -1.060; H 2.214 0.755 -2.092; C 2.443 0.258 0.060; H 3.056 -0.630 0.037; C 1.952 0.901 1.217; H 2.115 0.586 2.236; C 1.195 2.011 0.810; H 0.662 2.692 1.457; Cl -0.418 -0.692 -2.429; Sc -2.409 0.874 -2.793; C -2.743 3.043 -3.899; H -3.659 3.584 -3.709; C -2.529 2.106 -4.932; H -3.253 1.794 -5.667; C -1.211 1.632 -4.822; H -0.748 0.885 -5.449; C -0.598 2.295 -3.738; H 0.410 2.131 -3.393; C -1.540 3.169 -3.173; H -1.388 3.800 -2.312; C -4.753 0.535 -3.495; H -5.216 1.280 -4.123; C -4.756 0.525 -2.091; H -5.210 1.265 -1.449; C -4.048 -0.618 -1.661; H -3.863 -0.891 -0.635; C -3.601 -1.306 -2.800; H -3.008 -2.207 -2.808; C -4.021 -0.587 -3.939; H -3.832 -0.859 -4.967; Cl -1.987 1.572 -0.366"}}, {"species": "ScCpCl", "spin_in_ωB97M-V": "doublet", "spins_relaxed_in_DFT": ["doublet"], "in_PBE0-D3(BJ)": {"ligands": [{"ligand": "Cp", "count": 1, "distances_Å": {"Sc–C": [2.365, 2.368, 2.428, 2.432, 2.47]}, "summed_bond_order": 1.17, "intrinsic_charge_e": -0.55}, {"ligand": "Cl", "count": 1, "distances_Å": {"Sc–Cl": [2.363]}, "summed_bond_order": 0.74, "intrinsic_charge_e": -0.58}], "centre's_charge_e": {"intrinsic": 1.13, "Bader": 1.53}, "atoms_Å": "Sc 0.000 0.000 0.000; C -0.195 1.673 -1.665; H -0.329 2.711 -1.399; C 1.050 1.010 -1.863; H 2.031 1.456 -1.776; C 0.771 -0.317 -2.281; H 1.502 -1.073 -2.529; C -0.629 -0.471 -2.342; H -1.154 -1.374 -2.620; C -1.228 0.747 -1.963; H -2.289 0.945 -1.923; Cl 0.091 -0.536 2.300"}}, {"species": "Cp", "spin_in_ωB97M-V": "doublet", "in_PBE0-D3(BJ)": {"bond_lengths_Å": {"C–H": [1.08], "C–C": [1.36, 1.37, 1.42, 1.44, 1.47]}, "atoms_Å": "C 0.000 0.000 0.000; H 0.212 0.166 -1.048; C 0.111 0.969 1.029; H 0.420 1.994 0.902; C -0.247 0.355 2.200; H -0.275 0.806 3.182; C -0.596 -1.044 1.906; H -0.916 -1.769 2.640; C -0.442 -1.245 0.572; H -0.614 -2.160 0.027"}}, {"species": "ScCp2", "spin_in_ωB97M-V": "doublet", "spins_relaxed_in_DFT": ["doublet"], "in_PBE0-D3(BJ)": {"ligands": [{"ligand": "Cp", "count": 2, "distances_Å": {"Sc–C": [2.391, 2.424, 2.425, 2.479, 2.48]}, "summed_bond_order": 1.05, "intrinsic_charge_e": -0.58}], "centre's_charge_e": {"intrinsic": 1.16, "Bader": 1.52}, "atoms_Å": "Sc 0.000 0.000 0.000; C -0.512 2.367 0.089; H -0.660 2.861 1.038; C -1.526 1.815 -0.725; H -2.581 1.784 -0.491; C -0.926 1.308 -1.893; H -1.442 0.821 -2.709; C 0.465 1.541 -1.814; H 1.193 1.294 -2.572; C 0.728 2.201 -0.584; H 1.688 2.565 -0.249; C 1.452 -1.349 1.335; H 2.407 -0.965 1.662; C 1.211 -2.096 0.151; H 1.945 -2.362 -0.595; C -0.151 -2.472 0.145; H -0.646 -3.049 -0.623; C -0.755 -1.964 1.312; H -1.791 -2.086 1.591; C 0.228 -1.269 2.052; H 0.082 -0.795 3.011"}}, {"species": "Cl", "spin_in_ωB97M-V": "doublet"}], "relaxed_again_in_plane_waves": {"method": "From the same search, relaxed in rev-vdW-DF2 with the spin held, and with vibrations by finite differences. Its entropy is harmonic, at 1 bar, with softer modes raised to 50 cm⁻¹.", "species": [{"species": "ScCp2Cl", "in_rev-vdW-DF2": {"spin": "singlet", "entropy_at_298_K_J_per_mol_K": 446, "wavenumbers_cm⁻¹_(imaginary_as_negative)": "2 34 84 135 136 238 238 244 266 293 391 399 602 604 605 607 770 771 773 776 780 784 833 834 835 835 872 873 879 881 1005 1006 1007 1008 1051 1052 1054 1054 1122 1124 1249 1250 1355 1356 1361 1362 1427 1428 1429 1431 3119 3120 3123 3123 3136 3136 3146 3148 3160 3161"}}, {"species": "Sc2Cp4Cl2", "in_rev-vdW-DF2": {"spin": "singlet", "entropy_at_298_K_J_per_mol_K": 688, "wavenumbers_cm⁻¹_(imaginary_as_negative)": "16 38 52 58 74 75 94 98 103 130 135 151 164 170 187 205 210 222 233 236 237 240 245 246 294 313 337 350 373 379 601 601 602 603 603 604 605 605 760 760 766 768 772 774 776 782 783 783 788 790 833 833 834 834 835 835 836 836 872 873 875 876 877 878 878 880 1006 1007 1008 1008 1009 1010 1015 1018 1053 1053 1054 1055 1055 1056 1062 1063 1128 1128 1129 1130 1249 1251 1254 1256 1360 1361 1361 1362 1365 1365 1367 1367 1429 1430 1432 1433 1436 1437 1437 1439 3124 3125 3125 3125 3128 3128 3128 3129 3142 3143 3143 3144 3147 3148 3149 3150 3161 3162 3162 3163"}}]}, "notes_on_the_results": {"doubts": ["The splitting of Sc2Cp4Cl2 isn't counted as decomposition. In ωB97M-V, under 0.1% of the formula units in 10 Pa are single ScCp2Cl at 100 °C, and 99.9% at 400 °C. The total lacks their reactions with each other, and the oligomers' own channels.", "The DFT code warned of ScCpCl in CCSD(T) (reference not lowest), so that method's value is less sure."]}, "run_times": ["search over shapes, conformers and spins, with the learned potential OrbMol-v2, 4 runs (10 to 22 atoms): 21 to 186 s each on 4 vCPUs (AMD EPYC, Intel Xeon).", "rev-vdW-DF2 relaxations and vibrations in plane waves, in the DFT code (22 atoms): 2,109 s on 8 vCPUs (AMD EPYC).", "single points in four functionals in plane waves, in the DFT code, 6 runs (1 to 22 atoms): 75 to 517 s each on 8 vCPUs (AMD EPYC).", "search over shapes, conformers and spins, with the learned potential OrbMol-v2 (44 atoms): 336 s on 16 vCPUs (Intel Xeon).", "rev-vdW-DF2 relaxations and vibrations in plane waves, in the DFT code (44 atoms): 1,962 s on 32 vCPUs (AMD EPYC).", "single points in four functionals in plane waves, in the DFT code, 2 runs (44 atoms): 83 to 143 s each on 32 vCPUs (AMD EPYC).", "PBE0-D3(BJ) relaxations and vibrations, in the DFT code, 3 runs (12 to 22 atoms): 327 to 736 s each on 8 vCPUs (AMD EPYC).", "single points in four functionals, with PBE0's charges and bond orders, in the DFT code, 3 runs (12 to 22 atoms): 210 to 381 s each on 8 vCPUs (AMD EPYC).", "survey of the ways to fall apart, with the learned potential OrbMol-v2 (22 atoms): 120 s on 4 vCPUs (AMD EPYC).", "CCSD(T) in a triple-zeta basis, and MP2 in a quadruple-zeta one, in the DFT code, 2 runs (21 to 22 atoms): 33 to 149 s each on one H200.", "PBE0-D3(BJ) relaxations and vibrations, in the DFT code (44 atoms): 705 s on 32 vCPUs (AMD EPYC).", "single points in four functionals, with PBE0's charges and bond orders, in the DFT code (44 atoms): 257 s on 32 vCPUs (AMD EPYC).", "CCSD(T) in a triple-zeta basis, and MP2 in a quadruple-zeta one, in the DFT code, 2 runs (12 atoms): 1,413 to 1,764 s each on 16 vCPUs (AMD EPYC, Intel Xeon).", "PBE0-D3(BJ) relaxations and vibrations, in the DFT code, 2 runs (1 to 10 atoms): 5 to 33 s each on 4 vCPUs (AMD EPYC).", "single points in four functionals, with PBE0's charges and bond orders, in the DFT code, 2 runs (1 to 10 atoms): 4 to 36 s each on 4 vCPUs (AMD EPYC).", "CCSD(T) in a triple-zeta basis, and MP2 in a quadruple-zeta one, in the DFT code (10 atoms): 84 s on 8 vCPUs (AMD EPYC).", "CCSD(T) in a triple-zeta basis, and MP2 in a quadruple-zeta one, in the DFT code (1 atoms): 3 s on 4 vCPUs (AMD EPYC)."]}